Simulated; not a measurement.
{"formula": "CsCa3Cu4Cl12", "space_group": "R32", "property": "Bader charges", "method": {"name": "r²SCAN+U+rVV10 (U = 3 eV on Cu), with Bader's analysis of the density", "program": "our DFT code", "known_error": "In our tests on over 100 crystals, our DFT code's and VASP's mean charges of an element differed by 0.01 e in the median, and by about 0.3 e at most, in perchlorates, where our DFT code's match a calculation with all the electrons."}, "notes": ["Sites are numbered by element in the order of the structure's list, and are given only where an element's atoms differ by 0.05 e or more.", "A Bader charge is not an oxidation state: in a salt it's usually smaller, and in an alloy it also counts how the atoms share the space.", "Our own script averages the atoms' charges, and gives any maximum of the density on a bond between two like atoms of a non-metal or metalloid to those atoms.", "Electrons between the atoms, as in an electride, count as an atom's unless the density has a maximum there.", "The remaining notes are on the crystal's structure and ground state.", "r²SCAN+U+rVV10 can choose the wrong magnetic order, or give one to a crystal that really has none."], "caution": "The crystal's structure or ground state is in some doubt; see the notes after the results.", "values": {"mean_charges_e": {"Cs": 0.88, "Ca": 1.6, "Cu": 0.74, "Cl": -0.72}, "charges_of_unlike_sites_e": {"Cu1": 0.66, "Cu2": 0.76}, "mean_basin_volumes_Å3": {"Cs": 38.7, "Ca": 13.1, "Cu": 17.7, "Cl": 34.2}}, "structure": {"cell": {"a": 14.104, "c": 9.932}, "sites": [["Cs", "3a", 0, 0, 0], ["Ca", "9d", 0.5642, 0, 0], ["Cu", "3b", 0, 0, 0.5], ["Cu", "9e", 0.4259, 0, 0.5], ["Cl", "9e", 0.5871, 0, 0.5], ["Cl", "9e", 0.8418, 0, 0.5], ["Cl", "18f", 0.052, 0.2222, 0.1811]], "relaxed_in": "r²SCAN+U+rVV10 (U = 3 eV on Cu)", "starting_structure": "a calculated one from the Alexandria database"}, "ground_state": {"method": "r²SCAN+U+rVV10", "program": "our DFT code", "energy_above_hull_meV_per_atom": 100, "magnetic_order": "ferromagnetic", "kind_of_order_is_decided_in_this_method": false}, "notes_on_the_results": {"notes": ["The remaining notes are on the crystal's structure and ground state.", "The magnetic order is undecided, since the lowest states are too close to rank with confidence.", "The ground state's Fermi level lies less than 0.1 eV below a gap of about 3.8 eV, with 1 hole between them for every 20 atoms. A functional without exact exchange, or a high symmetry, can spread out a carrier that the real crystal traps.", "The crystal comes out as a metal with its U, which suits insulators: a U favours moments, and an order of charges or orbitals that would open a gap can be missed."]}, "run_times": {"this_property": ["Our DFT code, r²SCAN+U+rVV10 single point with Bader charges (20 atoms, 6×6×6 k-mesh, spin-polarised): 4.4 min on 16 vCPUs (Intel Xeon)."]}}